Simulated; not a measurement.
{"formula": "MnNb2Se4", "space_group": "C2/m", "property": "surface energy and work function", "of": {"face": "(2 0 -1)", "termination": "Se, with Se at 0.33 Å and Nb at 0.62 Å beneath it as cut"}, "method": {"name": "r²SCAN on a slab", "program": "dft", "known_error": "In our r²SCAN tests on four faces of Fe and Ni, work functions were 0.25 to 1.0 eV too low, and Fe's mean surface energy matched measurement; other magnets' are untested."}, "notes": ["The slab was started in the crystal's magnetic order, and no other was tried at the face.", "The surface stress is rough: in our test on one face of a metal, it went from 0.8 to 1.9 N/m with the mesh and the thickness.", "The moments are sizes, for each element's outermost atoms, however deep those lie. Each is within a sphere whose radius is about 0.4 of its atom's shortest bond, so a change in that bond at the face changes the value by that alone.", "The cut breaks 7.9 Nb–Se (2.86 Å) bonds per nm², for the two new faces together.", "The slab is bare and stoichiometric. A learned potential (PET-OMat) chose its cut and starting positions, from which r²SCAN relaxed it. A reconstruction may have been missed, and no other thickness was tried.", "The remaining notes are on the crystal's structure and ground state.", "Without a U, r²SCAN can turn an insulating sulfide or selenide with moments into a metal, as r²SCAN did GaV₄S₈ in our tests, though most such metals had no gap in HSE06 either.", "r²SCAN can give a metal moments that are too large, or that the real one lacks, and can choose the wrong order."], "caution": "Some of these results are doubtful; see the notes after them.", "values": {"surface_energy_J_per_m2": 0.3, "work_function_eV": 4.85, "tensile_surface_stress_averaged_over_directions_N_per_m": 1.1, "outer_atoms_move_out_from_slab_middle_A": {"Se": 0.03}, "moment_within_spheres_of_topmost_atoms_μB": {"Mn": 4.29}, "their_moment_within_spheres_in_the_crystal_μB": {"Mn": 4.22}}, "structure": {"cell": {"a": 14.09, "b": 3.565, "c": 6.341, "beta": 115.94}, "sites": [["Mn", "2a", 0, 0, 0], ["Nb", "4i", 0.2545, 0, 0.3173], ["Se", "4i", 0.1063, 0, 0.456], ["Se", "4i", 0.3597, 0, 0.0211]], "relaxed_in": "r²SCAN", "starting_structure": "a calculated one from the Alexandria database", "slab": {"atoms": 14, "thickness_A": 11.3, "surface_cell": {"a": 3.56, "b": 7.34, "gamma": 104.0}}}, "ground_state": {"method": "r²SCAN", "program": "dft", "energy_above_hull_meV_per_atom": 21, "magnetic_order": "antiferromagnetic"}, "notes_on_the_results": {"notes": ["The atoms of so soft a crystal can stay where the learned potential left them, with forces under the limit, so the outer atoms' moves are unsure."]}, "run_times": {"this_property": ["The learned potential PET-OMat, first guess at the structure, which DFT may not use (14 atoms): 9 s on 4 vCPUs (Intel Xeon).", "The learned potential PET-OMat, screening and relaxations of candidate slabs, 3 runs (at most 96 atoms): from 50 s (1 face) to 4.4 min (15 faces) on 16 vCPUs, summing to 7.3 min.", "r²SCAN relaxation in a fixed cell, 3 runs (spin-polarised, cell with vacuum): from 3.6 min (14 atoms, 55 k-points, 5 steps) to 97 min (42 atoms, 22 k-points, 6 steps) on 16 vCPUs (AMD EPYC), summing to 2.0 h.", "r²SCAN single point, 4 runs (spin-polarised): from 1.9 min (14 atoms, 768 k-points) to 33 min (42 atoms, 48 k-points, cell with vacuum) on 16 vCPUs, summing to 57 min.", "r²SCAN single point, 2 runs (spin-polarised): 7.0 min (28 atoms, 440 k-points) and 12 min (56 atoms, 40 k-points, cell with vacuum) on 32 vCPUs (AMD EPYC).", "Together these used 59 vCPU-hours.", "These runs were for 3 cuts of its faces together."]}}